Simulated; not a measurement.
{"material": "amorphous SiO₂/largely crystalline HfO₂ with an oxide layer of 50% Cs and 50% Te", "family": "dipole layers between amorphous silica and largely crystalline hafnia", "design": {"dopant": "Te", "codopant": "Cs", "share": 50}, "added_cations_1e14_per_cm2": {"Cs": 3.63, "Te": 3.63}, "method": "Learned potentials made this structure. NEP89 quenched the two films, and PET-MAD relaxed them, and then, with every mass set to 25 u, melted the middle of the stack at 5000 K, held it at 3200 K for 4.5 ps, cooled it to 1400 K in 9 ps and then to 100 K, and relaxed it. r²SCAN at 500 eV (PAW, Γ point, dipole correction) then relaxed it for up to 12 steps, towards 0.12 eV/Å. Atoms tagged 0 stayed where the potentials put them, and those tagged 2 moved as one body. The undoped stacks' and crystalline oxides' values were calculated beforehand in the DFT code, with the same PAW files. A threshold shift is the vacuum step of a blank, which is the same stack with a layer of HfO₂, less this stack's.", "check_against_measurements": "This method missed its check: for six elements, differences between mean shifts were 0.32 V off, where 0.25 was allowed and predicting no change gives 0.44. That supports a large change's direction, and not its size. The other quantities are unchecked. No measured shift was compared for Cs. No measured shift was compared for Te.", "limits": "There is no silicon channel, gate metal or fixed charge, and the layer was put at the interface by hand. The potentials have no explicit long-range electrostatics. PET-MAD's energies favour large dipoles more than r²SCAN's do, so it probably exaggerates differences between layers. The slab's free faces can set its gap. The melt's height is fixed by an assumed volume for each oxide, which the added thickness mostly repeats.", "note": "This is one small glass. Its step scatters from glass to glass by 0.6 to 1.2 V, depending on the layer, so only the mean of many is a prediction. A state's shares are as the DFT code divides it among the atoms, and another division would give other shares.", "zero_of_the_shifts": "The blank only adds HfO₂ to HfO₂, which should shift nothing, yet its vacuum step lies 0.26 ± 0.05 V from that of the stack with no layer, for an unknown cause. So the zero of these shifts is unsure by about that much, and those from the blank were mostly more negative than the measured ones.", "threshold_shift_of_all_cells_V": {"mean": -1.445, "standard_error": 0.093, "cells": 127, "mean_from_the_stack_with_no_layer": -1.183}, "r2SCAN": {"vacuum_step_hafnia_less_silica_eV": -1.111, "slab_gap_eV": 3.816, "highest_filled_state_shares": {"O": 0.94, "Si": 0.05, "Hf": 0.0, "Cs": 0.01, "Te": 0.0}, "lowest_empty_state_shares": {"O": 0.42, "Si": 0.0, "Hf": 0.07, "Cs": 0.06, "Te": 0.45}, "threshold_shift_V": -0.178, "largest_force_left_eV_per_angstrom": 0.125, "dopants": {"Cs": {"effective_coordination_number": 6.2, "oxygen_bond_angstrom": 3.146, "share_of_its_oxygens_on_Si": 0.5, "share_of_its_oxygens_on_Hf": 0.38}, "Te": {"effective_coordination_number": 3.19, "oxygen_bond_angstrom": 1.905, "share_of_its_oxygens_on_Si": 0.0, "share_of_its_oxygens_on_Hf": 0.75}}, "Si_O_Si_bridges": 48, "oxygens_on_one_Si": 1, "O_O_bonds": 0}, "structure_from_the_learned_potentials": {"cell_angstrom": [10.5, 10.5, 30.0], "elements": "O O O Si O Si Si Si Si O O O Si O O Si O O Si O Si O O Si O Si O Si O Si O O O O O Si O O Si O Si O O O O O O Si O O O O O O O Si O Si Si Si Si O Si O O O O O Si O O O O Hf O Hf Hf O O O O O O O O O Hf Hf O O O Hf O Hf O O O O Hf O Hf O O O Hf O Hf Hf O O O O Hf Hf Hf O Hf Hf O Hf O O O Hf Hf Hf O O O Hf O Hf O O O O O O O O Hf O O O Cs Te Te Cs Te Cs O O Cs O O O O O O O O Te", "tags": "101001111001011111000011000010001111110101010010000100011110101101010100221221221222211121211122222122112111212212211112111122121221112121111222111111111111111111", "positions_angstrom": [[2.579, 5.164, 10.268], [8.64, 5.703, 7.42], [2.222, 9.784, 8.998], [5.654, 4.928, 6.61], [6.681, 10.021, 8.72], [5.941, 0.922, 8.981], [10.294, 3.177, 11.113], [2.484, 6.399, 11.388], [1.501, 4.748, 9.122], [6.353, 4.644, 8.057], [8.553, 8.902, 7.302], [1.034, 2.645, 12.026], [1.719, 0.686, 8.401], [9.421, 1.886, 10.771], [6.332, 8.143, 11.665], [9.202, 0.116, 11.249], [4.579, 0.632, 9.851], [0.305, 0.06, 11.776], [2.967, 1.622, 5.832], [2.766, 3.223, 5.521], [8.082, 9.222, 8.799], [2.188, 3.916, 7.89], [7.913, 7.819, 9.621], [1.39, 1.193, 11.361], [8.873, 7.211, 5.273], [7.969, 4.474, 8.267], [9.904, 9.843, 5.261], [2.728, 4.519, 6.475], [9.512, 4.253, 12.053], [0.227, 0.651, 5.802], [0.451, 7.987, 6.642], [4.494, 1.259, 5.339], [7.052, 3.538, 11.985], [9.069, 10.171, 9.66], [8.185, 4.573, 9.834], [2.844, 8.337, 9.229], [1.487, 1.508, 9.761], [4.329, 9.503, 12.032], [8.563, 2.838, 5.879], [5.422, 1.488, 12.185], [8.208, 5.837, 5.849], [6.781, 1.91, 9.95], [2.876, 1.287, 7.426], [1.943, 3.515, 16.268], [8.455, 3.114, 7.493], [5.592, 3.574, 5.745], [7.953, 6.258, 11.828], [9.53, 8.482, 6.088], [0.432, 0.506, 7.418], [6.58, 5.996, 5.802], [1.726, 0.815, 5.14], [2.018, 7.69, 10.47], [4.114, 5.325, 6.736], [0.811, 6.047, 8.429], [7.326, 1.817, 5.464], [7.853, 7.812, 11.248], [2.878, 0.99, 11.932], [4.331, 0.518, 11.45], [4.79, 8.126, 11.265], [1.43, 6.865, 7.177], [6.904, 1.936, 11.57], [1.761, 5.754, 6.026], [8.087, 4.693, 11.425], [0.297, 3.924, 9.778], [8.563, 4.352, 5.193], [4.064, 6.796, 11.817], [5.712, 1.647, 7.577], [4.413, 8.31, 9.694], [5.797, 2.002, 6.006], [7.85, 0.716, 12.113], [2.737, 7.598, 7.807], [9.898, 2.016, 5.498], [8.187, 3.086, 23.047], [9.661, 10.085, 24.431], [7.331, 8.458, 21.218], [9.662, 3.085, 24.432], [1.823, 8.335, 23.328], [9.484, 6.995, 19.542], [0.456, 4.833, 24.799], [2.936, 6.585, 23.044], [10.284, 9.288, 16.282], [5.657, 6.587, 22.85], [8.515, 1.336, 24.86], [3.264, 4.835, 24.858], [8.185, 6.588, 23.048], [9.829, 2.169, 19.735], [9.241, 3.271, 21.2], [6.195, 8.314, 19.327], [0.456, 8.336, 24.802], [7.896, 9.197, 18.606], [5.656, 10.085, 22.85], [8.211, 10.129, 20.616], [9.64, 3.869, 16.679], [3.845, 6.533, 21.063], [0.41, 3.084, 22.843], [5.705, 1.335, 24.807], [2.939, 3.085, 23.043], [8.516, 8.337, 24.86], [4.41, 3.084, 24.434], [3.003, 6.384, 19.159], [7.074, 1.336, 23.335], [3.263, 1.336, 24.857], [4.079, 5.174, 16.57], [1.132, 8.038, 18.588], [7.075, 4.836, 23.334], [6.054, 10.312, 19.932], [0.842, 6.489, 20.27], [0.962, 1.098, 19.418], [0.407, 10.084, 22.845], [7.821, 1.421, 21.299], [0.408, 6.586, 22.845], [8.517, 4.838, 24.859], [9.752, 8.459, 18.139], [7.072, 8.336, 23.337], [1.826, 4.833, 23.328], [10.17, 4.862, 20.727], [5.952, 4.491, 19.824], [4.302, 0.005, 20.897], [2.153, 5.045, 21.211], [4.407, 10.085, 24.435], [6.695, 4.444, 17.879], [5.663, 2.91, 15.709], [0.444, 1.313, 17.435], [2.666, 4.516, 17.933], [1.824, 1.336, 23.328], [9.661, 6.586, 24.431], [4.378, 8.441, 20.41], [5.705, 4.834, 24.804], [2.696, 9.121, 16.548], [4.408, 6.584, 24.434], [5.66, 3.084, 22.85], [3.082, 8.505, 18.516], [1.984, 1.462, 21.226], [1.947, 2.937, 19.085], [3.263, 8.335, 24.856], [7.5, 4.322, 21.02], [0.456, 1.336, 24.799], [2.873, 10.338, 19.353], [5.748, 6.403, 19.823], [10.063, 10.01, 19.687], [3.166, 3.166, 20.726], [2.935, 10.085, 23.044], [8.184, 10.086, 23.047], [5.704, 8.335, 24.809], [7.525, 1.526, 17.616], [5.861, 4.671, 16.162], [0.413, 2.47, 15.966], [5.337, 9.782, 14.983], [1.37, 9.491, 15.261], [3.46, 3.749, 13.437], [4.663, 1.886, 20.766], [8.848, 8.92, 11.859], [9.943, 6.421, 14.154], [2.019, 7.862, 21.218], [0.798, 5.383, 18.334], [4.982, 8.406, 17.777], [9.172, 6.703, 17.017], [1.65, 0.825, 15.06], [1.685, 6.038, 12.67], [4.57, 4.664, 21.286], [4.227, 3.784, 18.94], [9.38, 5.215, 18.188]]}, "structure_after_r2SCAN": {"cell_angstrom": [10.5, 10.5, 30.0], "elements": "O O O Si O Si Si Si Si O O O Si O O Si O O Si O Si O O Si O Si O Si O Si O O O O O Si O O Si O Si O O O O O O Si O O O O O O O Si O Si Si Si Si O Si O O O O O Si O O O O Hf O Hf Hf O O O O O O O O O Hf Hf O O O Hf O Hf O O O O Hf O Hf O O O Hf O Hf Hf O O O O Hf Hf Hf O Hf Hf O Hf O O O Hf Hf Hf O O O Hf O Hf O O O O O O O O Hf O O O Cs Te Te Cs Te Cs O O Cs O O O O O O O O Te", "tags": "101001111001011111000011000010001111110101010010000100011110101101010100221221221222211121211122222122112111212212211112111122121221112121111222111111111111111111", "positions_angstrom": [[2.675, 5.181, 10.184], [8.64, 5.703, 7.42], [2.204, 9.78, 9.009], [5.654, 4.928, 6.61], [6.681, 10.021, 8.72], [5.949, 0.926, 8.976], [10.331, 3.215, 11.149], [2.571, 6.359, 11.347], [1.527, 4.759, 9.117], [6.353, 4.644, 8.057], [8.553, 8.902, 7.302], [1.069, 2.659, 12.034], [1.719, 0.686, 8.401], [9.441, 1.928, 10.779], [6.365, 8.187, 11.636], [9.235, 0.172, 11.221], [4.59, 0.65, 9.85], [0.328, 0.088, 11.767], [2.967, 1.622, 5.832], [2.766, 3.223, 5.521], [8.082, 9.222, 8.799], [2.188, 3.916, 7.89], [7.944, 7.817, 9.611], [1.423, 1.228, 11.35], [8.873, 7.211, 5.273], [7.969, 4.474, 8.267], [9.904, 9.843, 5.261], [2.728, 4.519, 6.475], [9.54, 4.289, 12.073], [0.227, 0.651, 5.802], [0.451, 7.987, 6.642], [4.494, 1.259, 5.339], [7.083, 3.553, 11.962], [9.068, 10.194, 9.648], [8.205, 4.594, 9.835], [2.85, 8.342, 9.227], [1.5, 1.527, 9.749], [4.358, 9.515, 12.024], [8.563, 2.838, 5.879], [5.472, 1.484, 12.173], [8.208, 5.837, 5.849], [6.813, 1.907, 9.932], [2.876, 1.287, 7.426], [2.698, 4.696, 16.079], [8.455, 3.114, 7.493], [5.592, 3.574, 5.745], [7.984, 6.29, 11.839], [9.53, 8.482, 6.088], [0.432, 0.506, 7.418], [6.58, 5.996, 5.802], [1.726, 0.815, 5.14], [2.061, 7.678, 10.486], [4.114, 5.325, 6.736], [0.811, 6.047, 8.429], [7.326, 1.817, 5.464], [7.882, 7.825, 11.234], [2.902, 0.99, 11.921], [4.355, 0.533, 11.446], [4.82, 8.154, 11.238], [1.43, 6.865, 7.177], [6.943, 1.962, 11.544], [1.761, 5.754, 6.026], [8.127, 4.723, 11.435], [0.339, 3.961, 9.818], [8.563, 4.352, 5.193], [4.142, 6.791, 11.766], [5.712, 1.647, 7.577], [4.426, 8.343, 9.672], [5.797, 2.002, 6.006], [7.891, 0.748, 12.116], [2.737, 7.598, 7.807], [9.898, 2.016, 5.498], [8.972, 4.396, 22.818], [10.446, 11.395, 24.202], [8.139, 9.782, 20.983], [10.448, 4.395, 24.202], [2.608, 9.645, 23.099], [10.248, 8.218, 19.298], [1.242, 6.143, 24.57], [3.722, 7.895, 22.815], [11.027, 10.521, 16.07], [6.443, 7.897, 22.621], [9.301, 2.646, 24.631], [4.049, 6.145, 24.629], [8.97, 7.898, 22.819], [10.586, 3.341, 19.587], [10.006, 4.547, 20.97], [6.992, 9.579, 19.121], [1.241, 9.646, 24.573], [8.665, 10.468, 18.354], [6.442, 11.395, 22.621], [8.969, 11.47, 20.349], [10.411, 5.062, 16.508], [4.644, 7.821, 20.848], [1.195, 4.394, 22.614], [6.49, 2.645, 24.578], [3.724, 4.395, 22.814], [9.301, 9.647, 24.631], [5.196, 4.394, 24.205], [3.772, 7.665, 18.959], [7.859, 2.646, 23.106], [4.048, 2.646, 24.628], [4.786, 6.504, 16.342], [1.892, 9.313, 18.402], [7.86, 6.146, 23.105], [6.839, 11.608, 19.679], [1.643, 7.776, 20.042], [1.738, 2.334, 19.203], [1.192, 11.394, 22.616], [8.539, 2.737, 21.086], [1.193, 7.896, 22.616], [9.302, 6.148, 24.63], [10.518, 9.725, 17.912], [7.857, 9.647, 23.108], [2.611, 6.144, 23.099], [10.976, 6.094, 20.425], [6.718, 5.747, 19.586], [5.1, 1.291, 20.668], [2.927, 6.338, 20.996], [5.192, 11.395, 24.206], [7.384, 5.694, 17.603], [6.449, 4.424, 15.26], [1.202, 2.54, 17.241], [3.396, 5.762, 17.688], [2.61, 2.646, 23.098], [10.446, 7.896, 24.202], [5.19, 9.718, 20.213], [6.49, 6.145, 24.575], [3.446, 10.235, 16.318], [5.193, 7.894, 24.205], [6.445, 4.394, 22.62], [3.852, 9.756, 18.308], [2.743, 2.754, 21.006], [2.68, 4.199, 18.872], [4.048, 9.645, 24.627], [8.28, 5.621, 20.776], [1.241, 2.646, 24.57], [3.664, 11.603, 19.134], [6.553, 7.661, 19.584], [10.832, 11.238, 19.459], [3.916, 4.45, 20.498], [3.72, 11.396, 22.815], [8.97, 11.396, 22.818], [6.489, 9.645, 24.58], [7.99, 2.688, 17.11], [6.58, 6.106, 15.924], [1.126, 3.713, 15.794], [6.202, 9.914, 14.643], [2.116, 10.636, 15.056], [4.052, 4.0, 13.357], [5.421, 3.173, 20.542], [8.858, 8.955, 11.846], [10.375, 7.298, 13.911], [2.815, 9.157, 20.984], [1.562, 6.67, 18.079], [5.763, 9.652, 17.582], [9.916, 7.943, 16.805], [2.407, 1.943, 14.88], [1.801, 5.927, 12.62], [5.346, 5.945, 21.039], [4.957, 5.062, 18.716], [10.145, 6.496, 18.023]]}, "run_times": ["melt and quench of 2 cells with the learned potential PET-MAD, 64 runs (162 atoms): 2,031 to 5,428 s each on 4 vCPUs (AMD EPYC, Intel Xeon).", "r²SCAN relaxation, 127 runs (162 atoms): 138 to 1,164 s each on 16 vCPUs (AMD EPYC, Intel Xeon).", "HSE06 single point, 4 runs (162 atoms): 661 to 1,314 s each on 16 vCPUs (AMD EPYC, Intel Xeon)."]}